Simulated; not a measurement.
{"formula": "Tl2PuS3", "space_group": "P2_1/m", "property": "effective masses", "method": {"name": "r²SCAN+rVV10 without spin–orbit coupling or phonons, as the bare bands' conductivity masses, averaged over each edge's carriers at 300 K", "program": "The DFT code and BoltzTraP2 26.3.1", "known_error": "We have no test on magnets or on bands as narrow as its electrons', whose masses depend strongly on the functional, and whose real carriers often hop as small polarons."}, "notes": ["A carrier's mass is the harmonic mean over directions.", "The distance to the next band is the least at one k-point, among the states within 0.1 eV of the edge.", "The moments are held in their order, which a real crystal may have lost at 300 K. Another order, even of nearly the same energy, can halve or double a heavy mass.", "Values are capped at 50 mₑ. A heavier mass is only rough, and the interpolation's noise can make it far too light.", "In reality an actinide's 5f bands are much changed by spin–orbit coupling and by correlation, which are left out, so the figures for any edge that is made of them are only a rough guide.", "The remaining notes are on the crystal's structure and ground state.", "A partly filled 5f shell has several states in r²SCAN, and a calculation can end in one that is up to 0.1 eV per atom above the lowest, with another gap and another ranking of the magnetic orders.", "r²SCAN puts the filled 5f levels of plutonium too high and the empty ones too low, so the real gap may be much wider than r²SCAN's.", "r²SCAN+rVV10 can choose the wrong magnetic order, or give one to a crystal that really has none."], "caution": "Some of these results are doubtful; see the notes after them.", "structure": {"cell": {"a": 7.864, "b": 4.08, "c": 10.28, "beta": 94.48}, "sites": [["Tl", "2e", 0.0628, 0.25, 0.1643], ["Tl", "2e", 0.7579, 0.25, 0.5049], ["Pu", "2e", 0.4197, 0.25, 0.8328], ["S", "2e", 0.1314, 0.25, 0.6903], ["S", "2e", 0.4551, 0.25, 0.3], ["S", "2e", 0.6932, 0.25, 0.0164]], "relaxed_in": "r²SCAN+rVV10", "starting_structure": "a calculated one from the Open Quantum Materials Database"}, "values": {"electron_mass_mₑ": 12, "electron_masses_by_direction_mₑ": {"along b": 7.9, "along [101]": 8.2, "at 16° from [10−1]": "over 50"}, "electron_density_of_states_mass_mₑ": 9.3, "effective_density_of_conduction_states_at_300_K_per_cm3": 7.1e+20, "distance_to_the_next_conduction_band_of_its_spin_eV": 0.0, "hole_mass_mₑ": 1.4, "hole_masses_by_direction_mₑ": {"along b": 0.92, "at 10° from [10−1]": 1.3, "at 25° from the normal to the bc plane": 3.4}, "hole_density_of_states_mass_mₑ": 1.9, "effective_density_of_valence_states_at_300_K_per_cm3": 6.7e+19, "distance_to_the_next_valence_band_of_its_spin_eV": 0.01}, "ground_state": {"method": "r²SCAN+rVV10", "program": "dft", "energy_above_hull_meV_per_atom": 25, "magnetic_order": "antiferromagnetic"}, "notes_on_the_results": {"notes": ["Electrons: 7.90 mₑ along b, 8.21 along [101] and 240 at 16° from [10−1], with a harmonic mean of 11.9. Their density-of-states mass, with all bands and valleys, is 9.27 mₑ. At the edge's own wavevector, the next band of its spin lies 0.04 eV higher. Among the states within 0.1 eV of the edge, that vertical distance falls to zero.", "The gap of these bands, 0.35 eV, is well under HSE06's, 0.94, so their edges may be other states than the real ones, or have other shapes.", "The magnetic cell is twice as large as the crystal's primitive cell. That folds the bands, so the next band can be the same one, brought from another wavevector.", "The remaining notes are on the crystal's structure and ground state.", "The ground state's moments on plutonium are the spins alone, without the orbital moments that spin–orbit coupling brings. The real moments on plutonium, and their order, may be quite different, or they may vanish."]}, "run_times": {"this_property": ["r²SCAN+rVV10 single point with band energies, 6 runs (24 atoms, 60 k-points, spin-polarised): from 92 s (bands at 1 k-point) to 4.5 min (bands at 235 k-points) on 16 vCPUs, summing to 18 min.", "BoltzTraP2, band interpolation and Boltzmann transport (24 atoms, 26 bands, 431 irreducible k-points): 5 s on 4 vCPUs (AMD EPYC).", "Together these used 4.7 vCPU-hours."]}}